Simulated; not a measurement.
{"formula": "Y6Ni2Pt", "space_group": "Immm", "property": "electric field gradients and quadrupole couplings", "method": {"name": "r²SCAN", "program": "our DFT code", "known_error": "These runs use's own PAW data, which differ from the ground state's."}, "notes": ["The gradients are for atoms at rest. Vzz is the tensor's principal value of largest size. A coupling is the size of eQVzz/h, for the isotope's tabulated quadrupole moment Q (Stone, IAEA, INDC(NDS)-0833, 2021). A site's number counts its element's sites in the structure's order.", "Spin–orbit coupling is left out, which can move the gradients at and beside Pt. In our tests it moved some heavy elements' by next to nothing, and Bi's in Bi₂Se₃ by over half."], "caution": "Some of these results are doubtful; see the notes after them.", "values": {"sites": {"Y1": {"Vzz_1e21_V_per_m2": 5.54, "asymmetry": 0.43}, "Y2": {"Vzz_1e21_V_per_m2": 4.44, "asymmetry": 0.29}, "Y3": {"Vzz_1e21_V_per_m2": -5.89, "asymmetry": 0.67}, "Ni1": {"Vzz_1e21_V_per_m2": -4.05, "asymmetry": 0.95, "isotope": "61Ni", "quadrupole_coupling_size_MHz": 15.9, "highest_NQR_line_MHz": 9.05}, "Ni2": {"Vzz_1e21_V_per_m2": -3.52, "asymmetry": 0.51, "isotope": "61Ni", "quadrupole_coupling_size_MHz": 13.8, "highest_NQR_line_MHz": 7.18}, "Pt1": {"Vzz_1e21_V_per_m2": -21.4, "asymmetry": 0.82, "Vzz_axis": "along a"}, "Pt2": {"Vzz_1e21_V_per_m2": -11.6, "asymmetry": 0.95, "Vzz_axis": "along a"}}}, "structure": {"cell": {"a": 9.399, "b": 9.577, "c": 9.58}, "sites": [["Y", "8l", 0, 0.315, 0.2508], ["Y", "8m", 0.1898, 0, 0.17], ["Y", "8n", 0.2691, 0.3242, 0], ["Ni", "4g", 0, 0.1599, 0], ["Ni", "4i", 0, 0, 0.3832], ["Pt", "2b", 0, 0.5, 0.5], ["Pt", "2d", 0.5, 0, 0.5]], "relaxed_in": "r²SCAN", "starting_structure": "a calculated one from the Alexandria database"}, "ground_state": {"method": "r²SCAN", "program": "our DFT code", "energy_above_hull_meV_per_atom": 35, "magnetic_order": "none"}, "notes_on_the_results": {"notes": ["By Löwdin's projections in our DFT code, Pt1's d orbitals hold 8.98 electrons, and dxy + dx²−y² − (dxz + dyz)/2 − dz² is −0.02, with z along the axis of Vzz; Pt2's d orbitals hold 8.97 electrons, and dxy + dx²−y² − (dxz + dyz)/2 − dz² is +0.01, with z along the axis of Vzz. These counts move charge from anions to cations, so they compare only between sites with like neighbours, and to about 0.03 electron. A positive imbalance makes Vzz more positive, but uneven p orbitals, which aren't counted, often outweigh it.", "The gradient at Pt1 and Pt2 is what is left of large parts that cancel.", "The gradient at Ni1 and Ni2 is less sure than the known error says. In our repeats of gradients over 0.3 × 10²¹ V/m² that passed our other checks, our DFT code's and VASP's sizes differed by over a quarter at 17 of 48 sites of Ni, against 4% of the sites of most other elements.", "At Y1, Y2, Y3, Ni1 and Ni2, a coarser mesh of k-points may change the gradient by up to a quarter, or by 0.04 × 10²¹ V/m² where it is small.", "We haven't compared a gradient at Pt1 and Pt2 with measurement, so the known error doesn't cover it.", "Where the asymmetry is near 1, Vzz's sign and axis say little."]}, "run_times": {"this_property": ["Our DFT code, r²SCAN single point with electric field gradients (18 atoms, 500 k-points): 4.2 min on 4 vCPUs (Intel Xeon).", "Our DFT code, r²SCAN single point with electric field gradients on a coarser k-mesh as a check (18 atoms, 6×6×6 k-mesh): 77 s on 4 vCPUs (Intel Xeon).", "Our DFT code, r²SCAN single point (18 atoms, 6×6×6 k-mesh): 28 s on 16 vCPUs (AMD EPYC).", "Together these used 29 vCPU-minutes."]}}